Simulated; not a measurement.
{"material": "amorphous SiO₂/largely crystalline HfO₂ with an oxide layer of 75% Ti and 25% Mo", "family": "dipole layers between amorphous silica and largely crystalline hafnia", "design": {"dopant": "Ti", "codopant": "Mo", "share": 25}, "added_cations_1e14_per_cm2": {"Mo": 1.81, "Ti": 5.44}, "method": "Learned potentials made this structure. NEP89 quenched the two films, and PET-MAD relaxed them, and then, with every mass set to 25 u, melted the middle of the stack at 5000 K, held it at 3200 K for 4.5 ps, cooled it to 1400 K in 9 ps and then to 100 K, and relaxed it. r²SCAN at 500 eV (PAW, Γ point, dipole correction) then relaxed it for up to 12 steps, towards 0.12 eV/Å. Atoms tagged 0 stayed where the potentials put them, and those tagged 2 moved as one body. The undoped stacks' and crystalline oxides' values were calculated beforehand in the DFT code, with the same PAW files. A threshold shift is the vacuum step of a blank, which is the same stack with a layer of HfO₂, less this stack's.", "check_against_measurements": "This method missed its check: for six elements, differences between mean shifts were 0.32 V off, where 0.25 was allowed and predicting no change gives 0.44. That supports a large change's direction, and not its size. The other quantities are unchecked. No measured shift was compared for Mo. Measured with Ti alone, in other stacks: about +0.25 V for 1 nm of its oxide (Maeng et al., Applied Physics Letters 96, 082905, 2010).", "limits": "There is no silicon channel, gate metal or fixed charge, and the layer was put at the interface by hand. The potentials have no explicit long-range electrostatics. PET-MAD's energies favour large dipoles more than r²SCAN's do, so it probably exaggerates differences between layers. The slab's free faces can set its gap. The melt's height is fixed by an assumed volume for each oxide, which the added thickness mostly repeats.", "note": "This is one small glass. Its step scatters from glass to glass by 0.6 to 1.2 V, depending on the layer, so only the mean of many is a prediction. A state's shares are as the DFT code divides it among the atoms, and another division would give other shares.", "zero_of_the_shifts": "The blank only adds HfO₂ to HfO₂, which should shift nothing, yet its vacuum step lies 0.26 ± 0.05 V from that of the stack with no layer, for an unknown cause. So the zero of these shifts is unsure by about that much, and those from the blank were mostly more negative than the measured ones. This layer's mean shift is negative from the blank and positive from the stack with no layer, so the calculation doesn't show which way it moves a threshold.", "threshold_shift_of_all_cells_V": {"mean": -0.128, "standard_error": 0.061, "cells": 125, "mean_from_the_stack_with_no_layer": 0.131}, "r2SCAN": {"vacuum_step_hafnia_less_silica_eV": -1.682, "slab_gap_eV": 2.846, "highest_filled_state_shares": {"O": 0.92, "Si": 0.0, "Hf": 0.04, "Ti": 0.03, "Mo": 0.0}, "lowest_empty_state_shares": {"O": 0.37, "Si": 0.02, "Hf": 0.02, "Ti": 0.0, "Mo": 0.58}, "threshold_shift_V": -0.224, "largest_force_left_eV_per_angstrom": 0.574, "dopants": {"Mo": {"effective_coordination_number": 4.21, "oxygen_bond_angstrom": 1.812, "share_of_its_oxygens_on_Si": 0.22, "share_of_its_oxygens_on_Hf": 0.33}, "Ti": {"effective_coordination_number": 4.19, "oxygen_bond_angstrom": 1.85, "share_of_its_oxygens_on_Si": 0.45, "share_of_its_oxygens_on_Hf": 0.27}}, "Si_O_Si_bridges": 41, "oxygens_on_one_Si": 14, "O_O_bonds": 0}, "structure_from_the_learned_potentials": {"cell_angstrom": [10.5, 10.5, 30.0], "elements": "O O O O O Si O Si O O O O Si O Si O Si O Si O O O O Si O Si Si Si O Si O O O Si O Si Si O Si Si O O Si O O Si O Si O O O O O O O Si Si O O O O Si O O O O O O Si O O Si O Hf O O O O Hf Hf O O Hf O O Hf O O Hf O Hf O O O O O Hf O Hf O O O O O O O Hf O O O Hf Hf Hf O O Hf O Hf Hf O O O Hf Hf Hf O O O O O O Hf Hf Hf O O Hf O O O O O O Hf O Ti O Ti O Ti O Mo Mo Ti O O O O O Ti O O O Ti O O O O O O", "tags": "00010111010101100110000000010110111000000010110111001100010111111011110112222121121122112121222212112222122121122112121222111122211211121111121211111111111111111111111111", "positions_angstrom": [[1.98, 3.914, 8.227], [7.871, 2.614, 8.344], [5.545, 5.747, 6.849], [5.5, 8.28, 10.77], [4.013, 0.08, 6.268], [2.341, 1.725, 12.138], [3.891, 6.146, 10.464], [0.917, 4.356, 11.945], [9.98, 6.447, 5.467], [8.321, 2.031, 13.805], [4.756, 4.007, 8.616], [6.344, 1.173, 11.417], [0.583, 4.335, 8.956], [7.268, 9.885, 9.695], [3.568, 8.336, 14.184], [0.914, 9.46, 9.206], [7.845, 2.907, 6.729], [2.128, 3.28, 11.773], [2.249, 10.175, 9.769], [8.814, 4.104, 6.208], [8.344, 1.584, 5.894], [6.611, 7.559, 8.526], [1.002, 4.284, 5.813], [5.262, 9.753, 6.884], [1.362, 9.98, 6.692], [8.335, 0.04, 6.416], [10.143, 5.045, 6.307], [8.734, 8.293, 12.444], [5.351, 8.254, 6.261], [6.815, 1.964, 14.423], [6.357, 0.478, 14.738], [2.798, 0.661, 8.52], [9.521, 3.892, 15.225], [7.67, 0.318, 10.946], [3.921, 1.44, 12.29], [9.176, 7.733, 6.105], [5.084, 4.227, 7.047], [10.095, 8.07, 7.402], [2.203, 3.553, 6.638], [0.196, 9.522, 7.757], [6.27, 3.27, 6.479], [4.989, 9.603, 8.472], [5.259, 2.258, 11.931], [9.394, 0.018, 7.671], [8.76, 1.406, 10.524], [4.893, 4.841, 10.039], [2.123, 1.965, 6.334], [4.002, 7.722, 11.041], [8.353, 9.801, 12.003], [6.348, 5.507, 10.095], [6.756, 10.362, 6.756], [8.835, 9.25, 5.487], [3.748, 7.892, 12.643], [4.872, 8.378, 15.119], [10.26, 2.956, 9.129], [2.582, 0.539, 6.921], [6.294, 7.138, 6.978], [3.061, 8.857, 10.317], [7.734, 7.048, 6.297], [2.23, 7.599, 14.703], [8.349, 4.031, 10.619], [9.1, 3.484, 13.715], [10.24, 3.428, 12.581], [1.097, 5.563, 13.007], [1.86, 0.66, 11.02], [10.331, 5.324, 7.909], [4.888, 3.574, 11.087], [0.727, 4.975, 10.448], [8.757, 2.787, 9.688], [5.836, 2.821, 13.37], [3.7, 4.014, 6.23], [6.105, 8.828, 9.384], [5.431, 2.355, 20.871], [1.892, 7.269, 23.006], [5.389, 0.586, 24.533], [0.141, 0.9, 22.707], [5.388, 3.393, 24.471], [1.908, 4.739, 20.626], [8.892, 2.019, 23.0], [5.557, 0.855, 19.213], [5.341, 0.179, 17.312], [1.889, 0.586, 24.528], [3.656, 3.472, 20.304], [1.853, 2.187, 20.807], [5.393, 8.646, 24.479], [5.392, 7.27, 23.01], [4.456, 5.148, 14.93], [0.219, 7.376, 18.877], [3.642, 9.935, 24.105], [1.908, 7.489, 20.897], [0.143, 9.937, 24.103], [7.228, 7.006, 19.033], [3.641, 0.901, 22.713], [8.892, 5.834, 24.53], [5.387, 5.833, 24.533], [7.145, 8.678, 22.528], [1.76, 1.049, 18.992], [0.141, 6.153, 22.711], [8.891, 1.209, 18.956], [7.424, 8.695, 16.44], [1.89, 5.833, 24.526], [3.641, 6.153, 22.71], [1.888, 3.393, 24.466], [7.141, 6.154, 22.718], [7.993, 4.573, 13.221], [3.635, 3.423, 22.516], [0.139, 4.682, 24.095], [0.21, 2.318, 18.863], [0.141, 8.673, 22.525], [7.944, 4.599, 18.441], [0.16, 3.618, 20.422], [3.637, 4.683, 24.097], [5.39, 2.019, 23.004], [8.879, 4.891, 20.829], [1.85, 0.792, 16.843], [7.142, 9.936, 24.109], [5.4, 4.801, 20.071], [1.89, 2.018, 22.997], [6.896, 8.629, 20.313], [1.894, 8.644, 24.474], [8.89, 3.395, 24.47], [0.136, 3.424, 22.512], [1.828, 5.906, 18.945], [8.244, 3.582, 16.729], [0.355, 8.708, 20.364], [7.507, 10.287, 19.382], [7.139, 3.427, 22.518], [7.141, 0.904, 22.719], [8.893, 8.645, 24.482], [9.892, 6.928, 15.345], [5.235, 10.036, 20.706], [7.139, 4.684, 24.102], [7.109, 3.695, 20.339], [3.787, 8.554, 20.357], [8.942, 7.808, 20.777], [8.896, 0.587, 24.53], [9.036, 6.165, 19.323], [8.879, 2.285, 20.761], [5.394, 7.313, 20.98], [2.25, 9.811, 19.865], [8.388, 7.081, 11.412], [3.65, 8.677, 22.523], [3.539, 6.94, 19.061], [8.892, 7.272, 23.011], [6.673, 3.107, 15.595], [0.649, 7.018, 14.03], [5.324, 8.451, 18.842], [5.949, 9.666, 15.998], [0.048, 4.872, 18.79], [8.102, 7.35, 15.387], [7.83, 8.028, 13.774], [3.619, 4.733, 16.546], [1.696, 0.41, 15.103], [7.503, 5.477, 11.478], [3.144, 4.306, 18.53], [8.809, 1.776, 17.073], [5.167, 5.475, 17.411], [10.372, 10.348, 19.316], [6.977, 2.286, 18.877], [5.374, 6.446, 18.921], [3.08, 9.95, 14.447], [1.624, 1.557, 13.637], [2.153, 5.731, 16.767], [6.172, 4.911, 14.194], [10.314, 8.142, 12.857], [7.199, 5.772, 15.521], [3.294, 3.104, 16.181], [0.324, 9.966, 15.033], [6.008, 5.808, 12.709], [3.69, 1.744, 19.057]]}, "structure_after_r2SCAN": {"cell_angstrom": [10.5, 10.5, 30.0], "elements": "O O O O O Si O Si O O O O Si O Si O Si O Si O O O O Si O Si Si Si O Si O O O Si O Si Si O Si Si O O Si O O Si O Si O O O O O O O Si Si O O O O Si O O O O O O Si O O Si O Hf O O O O Hf Hf O O Hf O O Hf O O Hf O Hf O O O O O Hf O Hf O O O O O O O Hf O O O Hf Hf Hf O O Hf O Hf Hf O O O Hf Hf Hf O O O O O O Hf Hf Hf O O Hf O O O O O O Hf O Ti O Ti O Ti O Mo Mo Ti O O O O O Ti O O O Ti O O O O O O", "tags": "00010111010101100110000000010110111000000010110111001100010111111011110112222121121122112121222212112222122121122112121222111122211211121111121211111111111111111111111111", "positions_angstrom": [[1.98, 3.914, 8.227], [7.871, 2.614, 8.344], [5.545, 5.747, 6.849], [5.513, 8.283, 10.765], [4.013, 0.08, 6.268], [2.508, 1.679, 12.026], [3.979, 6.088, 10.414], [1.065, 4.266, 11.881], [9.98, 6.447, 5.467], [8.469, 1.775, 13.55], [4.756, 4.007, 8.616], [6.535, 1.07, 11.344], [0.583, 4.335, 8.956], [7.344, 9.802, 9.631], [3.697, 8.192, 14.108], [0.914, 9.46, 9.206], [7.845, 2.907, 6.729], [2.278, 3.222, 11.59], [2.273, 10.132, 9.747], [8.814, 4.104, 6.208], [8.344, 1.584, 5.894], [6.611, 7.559, 8.526], [1.002, 4.284, 5.813], [5.262, 9.753, 6.884], [1.362, 9.98, 6.692], [8.335, 0.04, 6.416], [10.143, 5.045, 6.307], [8.897, 8.127, 12.382], [5.351, 8.254, 6.261], [6.991, 1.612, 14.219], [6.549, 0.095, 14.4], [2.798, 0.661, 8.52], [9.66, 3.415, 15.177], [7.833, 0.179, 10.883], [4.086, 1.342, 12.012], [9.176, 7.733, 6.105], [5.084, 4.227, 7.047], [10.095, 8.07, 7.402], [2.203, 3.553, 6.638], [0.196, 9.522, 7.757], [6.27, 3.27, 6.479], [4.989, 9.603, 8.472], [5.443, 2.157, 11.819], [9.394, 0.018, 7.671], [8.916, 1.252, 10.422], [4.999, 4.81, 10.023], [2.123, 1.965, 6.334], [4.028, 7.664, 10.977], [8.496, 9.622, 11.909], [6.454, 5.494, 10.056], [6.756, 10.362, 6.756], [8.835, 9.25, 5.487], [3.732, 7.728, 12.566], [5.05, 8.029, 14.956], [10.26, 2.956, 9.129], [2.582, 0.539, 6.921], [6.294, 7.138, 6.978], [3.072, 8.777, 10.245], [7.734, 7.048, 6.297], [2.374, 7.522, 14.739], [8.325, 3.826, 10.685], [9.237, 3.234, 13.621], [10.402, 3.326, 12.521], [1.335, 5.435, 12.962], [1.901, 0.579, 11.012], [10.331, 5.324, 7.909], [5.123, 3.536, 11.061], [0.752, 4.965, 10.442], [8.789, 2.672, 9.67], [5.988, 2.593, 13.317], [3.7, 4.014, 6.23], [6.112, 8.823, 9.373], [5.976, 1.464, 20.659], [2.387, 6.348, 22.787], [5.884, -0.335, 24.315], [0.636, -0.022, 22.488], [5.883, 2.472, 24.253], [2.42, 3.838, 20.473], [9.387, 1.098, 22.782], [6.067, 0.006, 19.049], [5.697, -0.394, 17.106], [2.384, -0.335, 24.31], [4.156, 2.603, 20.105], [2.317, 1.308, 20.637], [5.888, 7.725, 24.261], [5.888, 6.349, 22.791], [4.582, 4.418, 14.829], [0.686, 6.519, 18.683], [4.137, 9.014, 23.886], [2.385, 6.533, 20.655], [0.638, 9.016, 23.884], [7.723, 6.181, 18.729], [4.136, -0.02, 22.495], [9.387, 4.913, 24.312], [5.882, 4.912, 24.314], [7.64, 7.757, 22.31], [2.25, 0.156, 18.883], [0.636, 5.232, 22.493], [9.396, 0.304, 18.727], [7.736, 8.401, 16.305], [2.385, 4.912, 24.308], [4.136, 5.232, 22.492], [2.383, 2.472, 24.247], [7.636, 5.233, 22.499], [8.126, 4.376, 13.242], [4.13, 2.502, 22.297], [0.634, 3.761, 23.877], [0.688, 1.436, 18.677], [0.636, 7.752, 22.306], [8.387, 3.758, 18.289], [0.641, 2.727, 20.224], [4.132, 3.762, 23.879], [5.885, 1.098, 22.786], [9.35, 4.019, 20.637], [2.466, 0.102, 16.866], [7.638, 9.015, 23.891], [5.873, 3.886, 19.801], [2.385, 1.097, 22.779], [7.374, 7.744, 20.078], [2.39, 7.723, 24.256], [9.385, 2.474, 24.251], [0.631, 2.503, 22.294], [2.285, 5.101, 18.887], [8.585, 2.634, 16.662], [0.845, 7.824, 20.168], [7.976, 9.434, 19.197], [7.634, 2.506, 22.3], [7.636, -0.017, 22.501], [9.388, 7.724, 24.264], [10.098, 6.585, 15.212], [5.722, 9.14, 20.501], [7.634, 3.763, 23.884], [7.61, 2.814, 20.139], [4.301, 7.656, 20.132], [9.414, 6.906, 20.569], [9.391, -0.334, 24.312], [9.503, 5.302, 19.127], [9.35, 1.392, 20.538], [5.9, 6.402, 20.748], [2.717, 8.873, 19.694], [8.565, 6.895, 11.365], [4.145, 7.756, 22.305], [4.048, 6.042, 18.839], [9.388, 6.351, 22.792], [6.936, 2.488, 15.588], [0.854, 6.887, 13.952], [5.792, 7.602, 18.619], [6.258, 9.268, 15.68], [0.547, 4.02, 18.649], [8.316, 7.038, 15.269], [7.985, 7.83, 13.7], [3.788, 3.866, 16.386], [2.218, 0.445, 15.073], [7.593, 5.347, 11.448], [3.499, 3.377, 18.297], [9.328, 0.871, 16.839], [5.446, 4.542, 17.197], [10.853, 9.463, 19.157], [7.505, 1.44, 18.61], [5.859, 5.553, 18.625], [3.424, 9.846, 14.257], [1.976, 1.556, 13.555], [2.516, 5.046, 16.645], [6.327, 4.681, 14.109], [10.471, 8.01, 12.818], [7.178, 5.642, 15.406], [3.143, 2.322, 15.79], [0.769, 10.136, 14.907], [6.114, 5.657, 12.689], [4.183, 0.874, 18.978]]}, "run_times": ["melt and quench of 2 cells with the learned potential PET-MAD, 64 runs (170 atoms): 2,052 to 5,872 s each on 4 vCPUs (AMD EPYC, Intel Xeon).", "r²SCAN relaxation, 127 runs (170 atoms): 117 to 719 s each on 16 vCPUs (AMD EPYC, Intel Xeon).", "HSE06 single point, 4 runs (170 atoms): 478 to 1,026 s each on 16 vCPUs (AMD EPYC, Intel Xeon)."]}